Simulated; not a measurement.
{"property": "capture of carriers at a defect's level", "host": "4H-SiC", "formula": "SiC", "space_group": "P6_3mc", "defect": "B on a site of C next to Si on a site of C", "symbol": "B_C–Si_C", "level": "(+1/0)", "lies_on": "the quasi-cubic site of C and the quasi-cubic site of C", "series": ["Capture at the levels of B_C–Si_C in 4H-SiC", "Capture at the (+1/0) level of B_C in 4H-SiC, alone and with a neighbouring defect", "Capture at the (+1/0) level of Si_C in 4H-SiC, alone and with a neighbouring defect"], "method": "Every value is calculated by DFT, and not measured, in our plane-wave PAW DFT code. Each is under its method's name: the screened hybrid HSE06; DD-r²SCAN, which is r²SCAN with a share of 1/ε∞ = 0.151 of unscreened exact exchange; the middle-range hybrid HISS; or plain r²SCAN, whose gap is too narrow. The cell has 160 sites, on r²SCAN's lattice, with a shifted 2×2×2 k-mesh and smooth cutoffs centred on 390 eV (HSE06, DD-r²SCAN, HISS and r²SCAN). Each charge's start came from a search of many sites, shapes and spins in r²SCAN and HSE06, on an earlier build. HSE06 relaxed those starts. To find two states that a downhill path joins, one charge's structure is then given the other charge and relaxed. Each method relaxed both states at those spins, and followed each along the line through the minima, with closed shells kept unpolarised. Lower electronic states were searched for at both minima's structures, and not at the other points. The points take a looser SCF tolerance than the default, which moved a test's energy by under 0.2 meV. Where the carrier leaves its orbital on the defect, the difference of the two curves is extended as a straight line. Levels have Kumagai and Oba's correction (Phys. Rev. B 89, 195205), and count from that method's own band edges. The ions beyond the cell are added, as a second vibration that a point charge displaces, to the relaxation energies, Huang–Rhys factors, light, barriers and cross-sections. Cross-sections follow Alkauskas, Yan and Van de Walle (Phys. Rev. B 90, 075202), on each method's anharmonic curves. All take HSE06's electron–phonon coupling with the bands within 26 meV of the edge, uncorrected for the cell's charge, and a point charge's Sommerfeld factor at HSE06's harmonic mean mass. That analysis is by our own code. There is no spin–orbit coupling, dispersion term, vibrational entropy or narrowing of the gap by vibrations.", "lab_check": {"result": "This kind missed most of the marks that were set before it was compared with measurements. Only its levels passed. The figures are HSE06's, mostly for Si, Ge and GaN, and no gate oxide or silicon nitride was checked.", "levels": "Passed in HSE06 and DD-r²SCAN, and missed in the other two. 55 of 57 were found, and missed by 0.13 eV on average (10% of the gap), and by up to 0.67. DD-r²SCAN's missed by 0.13, HISS's by 0.18 and r²SCAN's by 0.28. Differences within a host missed by 0.14 eV, which is 90% of their mean size, though those over 0.2 eV had the right sign in 93% of pairs. The only three in oxides (Ga₂O₃ and ZnO) were all about 0.4 eV too shallow (34 to 71% of their depth). HSE06's gaps of GaN and AlN are 8% too narrow, and the other hybrids' 5 to 16% too wide. Oxides' gaps may be further off.", "relaxation_energies": "Missed. 20 were too large by 0.17 eV on average (53% of the measured mean), as an offset and not a factor, and the other hybrids' were larger still. In GaN about 0.07 eV of that comes from how the measured ones are defined. Changes within a host were good to 28%, and those over 0.1 eV had the right sign in 96% of pairs. Ten phonon energies were 37% too low, largely as they leave out the ions beyond the cell.", "light": "Missed. All 16 energies were too low, by 0.45 eV on average (17%; DD-r²SCAN's missed by 12% and HISS's by 11%) and by up to 1.3 in ZnO, though changes over 0.2 eV within a host all had the right sign. Ten widths in GaN were within 11% on average, but their order was unreliable.", "cross_sections": "Missed badly. 30 of 44 got a value. The 16 that release under three times their relaxation energy were off by a median factor of 10, and by up to 10⁵. The other 14 were off by a median factor of about 6,000, and by up to 10¹⁰ or more, nearly all too low, as were all 7 at attractive centres.", "barriers": "Missed. The cross-sections' own had a value for only 11, which missed by 0.02 eV on average, or as much as their size. Of the 16 classical barriers on the curves, 8 were under 0.1 eV, and the rest were 0.12 to 2.3 eV. So a high barrier or a small cross-section here doesn't show that the real capture is slow."}, "known_error": "A random sample, of 69 levels of 25 defects, was repeated in HSE06 in a cell about twice as large, at one k-point. In gaps over 2 eV the levels moved by 0.3% of the gap on average, the relaxation energies by 1.5% of their mean and the barriers by 5% of theirs. In narrower gaps those were 1.3%, 7% and 27%, the last mostly in a few cases. Cross-sections typically moved under twofold, but at worst by over 10⁵ (in Ge). By the later, fuller set of those repeats, about one in nine distances between the minima, and one in seven Huang–Rhys factors, moved by 10% or more. Searching 26 crossings in all coordinates changed their barriers by about 20% of their mean, and lowered 5 by over 0.1 eV. In a small cell, VASP's HSE06 repeated 172 sums of the two relaxation energies to 0.3% of their mean in the wider gaps, and to 0.5% in the narrower. In one more it ended in another electronic state, and was 55% higher. A barrier that rests on an extended curve is rough. Searching 61 defects again, with three times the random moves, found a lower state at 7 of their 183 stable charges (4%).", "definitions": "Q is the mass-weighted distance along the straight line from the higher charge's minimum (x = 0) to the lower's (x = 1). A charge's relaxation energy is its energy at the other's structure above its own minimum. Its phonon energy is from the cell's curvature along Q about that minimum, and its Huang–Rhys factor counts the phonons in its relaxation. A barrier on the curves is the least classical energy at which the two states meet, with the carrier at its band's edge. Tunnelling or a crossing off the line can make a real activation energy far lower, and a repulsive centre's field adds to it. Marcus's is (released − λ)²/4λ, for the mean relaxation energy λ, where the two are within twofold. A capture is inverted if it releases more than the final charge's relaxation energy. Light's energies are vertical ones, between the level and that band's edge. They're given where they lie in the gap and both charges keep the carrier on the defect, and don't show that it glows. A width is at half height, for a Gaussian. It takes one vibration along the line for all those in the cell, and so is narrower than they would give wherever soft and stiff ones both take part. A cross-section is for direct capture by many phonons alone, into one final structure, and is the coefficient over √(3kT/m), with the density-of-states mass. It leaves out capture through excited or hydrogen-like states, other vibrations, Auger capture and light, so a real one can be far larger. The carrier is taken to be in its band, though many oxides trap holes by themselves. A host's atom between the sites, with an empty site beside it, has sometimes just swung aside by about 1 Å, with its bonds whole. A small v is a vacancy.", "notes_with_values_in_HSE06_unless_they_name_another_method": ["Some of these results are doubtful; see the notes after them."], "band_gap_eV": {"HSE06": 3.14, "DD-r²SCAN": 3.5, "HISS": 3.68, "r²SCAN": 2.61}, "level_above_valence_band_eV": {"HSE06": 1.01, "DD-r²SCAN": 1.05, "HISS": 1.2, "r²SCAN": 0.6}, "distance_between_the_minima_u½Å": {"HSE06": 2.09, "DD-r²SCAN": 1.96, "HISS": 2.05, "r²SCAN": 1.77}, "longest_move_of_an_atom_Å": {"HSE06": 0.24, "DD-r²SCAN": 0.23, "HISS": 0.25, "r²SCAN": 0.2}, "part_of_each_relaxation_energy_from_ions_beyond_the_cell_eV": 0.09, "states": [{"charge": 1, "net_spin_μB": 0, "structure_in_HSE06": "One Si lies 0.35 Å from a 4-fold site of C, with 4 Si at 2.17 to 2.34 Å and 1 B at 2.47 Å. One B lies on a 4-fold site of C, with 5 Si at 1.92 to 2.47 Å. Those two atoms are 2.47 Å apart.", "relaxation_energy_eV": {"HSE06": 0.55, "DD-r²SCAN": 0.52, "HISS": 0.63, "r²SCAN": 0.4}, "phonon_energy_meV": {"HSE06": 31, "DD-r²SCAN": 31, "HISS": 34, "r²SCAN": 29}, "Huang_Rhys_factor": {"HSE06": 15.0, "DD-r²SCAN": 14.0, "HISS": 17.0, "r²SCAN": 11.0}}, {"charge": 0, "net_spin_μB": 1, "structure_in_HSE06": "One Si lies on a 4-fold site of C, with 4 Si at 2.16 to 2.20 Å. One B lies on a 4-fold site of C, with 4 Si at 1.92 to 1.98 Å. Those two atoms are 2.95 Å apart.", "relaxation_energy_eV": {"HSE06": 0.74, "DD-r²SCAN": 0.72, "HISS": 0.83, "r²SCAN": 0.6}, "phonon_energy_meV": {"HSE06": 38, "DD-r²SCAN": 40, "HISS": 41, "r²SCAN": 39}, "Huang_Rhys_factor": {"HSE06": 18.0, "DD-r²SCAN": 17.0, "HISS": 19.0, "r²SCAN": 14.0}}], "electron_capture": {"reaction": "B_C–Si_C(+1) + e⁻ → B_C–Si_C(0)", "centre": "attractive", "energy_released_eV": {"HSE06": 2.13, "DD-r²SCAN": 2.45, "HISS": 2.48, "r²SCAN": 2.01}, "barrier_rests_on_an_extended_curve_in": "DD-r²SCAN and r²SCAN", "barrier_on_the_curves_eV": {"HSE06": "not found, as the level stops moving", "HISS": "not found, as the level stops moving"}, "Marcus's_barrier_eV": {"HSE06": 0.86, "DD-r²SCAN": 1.36, "HISS": 1.05, "r²SCAN": 1.14}, "emitted_light_eV": {"HSE06": 1.39, "DD-r²SCAN": 1.73, "HISS": 1.65, "r²SCAN": 1.41}, "its_width_at_0_K_eV": {"HSE06": 0.42, "DD-r²SCAN": 0.43, "HISS": 0.46, "r²SCAN": 0.41}, "absorbed_light_that_frees_the_carrier_eV": {"HSE06": 2.68, "DD-r²SCAN": 2.97, "HISS": 3.11, "r²SCAN": 2.41}, "doubts_on_the_cross_section": "An attractive centre often captures much faster through its hydrogen-like states.", "direct_multiphonon_cross_section_at_300_K_cm²": {"DD-r²SCAN": 1.4e-22, "r²SCAN": 1.1e-20}, "in_HSE06": {"coupling_eV_per_u½Å": 0.027, "coupling_taken_at": "B_C–Si_C(0)", "Sommerfeld_factor_at_300_K": 9.5}}, "hole_capture": {"reaction": "B_C–Si_C(0) + h⁺ → B_C–Si_C(+1)", "centre": "neutral", "energy_released_eV": {"HSE06": 1.01, "DD-r²SCAN": 1.05, "HISS": 1.2, "r²SCAN": 0.6}, "barrier_on_the_curves_eV": {"r²SCAN": 0.04}, "Marcus's_barrier_eV": {"HSE06": 0.05, "DD-r²SCAN": 0.08, "HISS": 0.08, "r²SCAN": 0.0}, "emitted_light_eV": {"HSE06": 0.46, "DD-r²SCAN": 0.54, "HISS": 0.57, "r²SCAN": 0.19}, "its_width_at_0_K_eV": {"HSE06": 0.34, "DD-r²SCAN": 0.34, "HISS": 0.37}, "absorbed_light_that_frees_the_carrier_eV": {"HSE06": 1.75, "DD-r²SCAN": 1.77, "HISS": 2.03, "r²SCAN": 1.19}, "direct_multiphonon_cross_section_at_300_K_cm²": {"HSE06": 2.6e-15, "DD-r²SCAN": 8.8e-16, "HISS": 9e-16, "r²SCAN": 2.2e-14}, "its_range_among_the_hybrids_in_decades": 0.5, "in_HSE06": {"coupling_eV_per_u½Å": 0.057, "coupling_taken_at": "B_C–Si_C(+1)", "Sommerfeld_factor_at_300_K": 1.0, "coefficient_at_300_K_cm³_per_s": 2.4e-08, "cross_section_cm²": {"150 K": 2.6e-15, "450 K": 3.1e-15}, "its_activation_energy_near_300_K_eV": 0.01}}, "agreement_between_methods": {"the_level_lies": {"in the gap's lower half": "HSE06, DD-r²SCAN, HISS and r²SCAN"}, "the_lower_barrier_on_the_curves_is": {"the hole's": "DD-r²SCAN and r²SCAN"}, "the_electron's_capture_is": {"inverted": "HSE06, DD-r²SCAN, HISS and r²SCAN"}, "the_hole's_capture_is": {"inverted": "HSE06, DD-r²SCAN, HISS and r²SCAN"}, "range_of_λ_among_the_hybrids_as_percent_of_its_mean": 17}, "atoms_in_HSE06": {"orbital_that_takes_the_carrier": "By Löwdin's projections at x = 0.5 and one k-point, which can make like atoms differ, it has 20% on B1 (mostly p), 16% on Si1 (mostly p), 13% on Si2 (mostly p), 8% on Si5 (mostly p) and 8% on Si8 (mostly p), and 5% on the half of the atoms that is furthest from the defect.", "columns": "atom | place at x = 0, in Å from the defect's middle | move to x = 1, in Å | moments at x = 0 and 1, in μB", "nearest_atoms": ["Si1 | -0.62 -1.07 -0.01 | -0.16 -0.17 0.04 | 0.00 0.16", "B1 | 0.62 1.07 0.01 | 0.09 0.23 0.02 | 0.00 0.17", "Si2 | -1.03 0.88 0.96 | 0.09 -0.11 -0.10 | 0.00 0.13", "Si3 | 2.30 0.37 0.74 | -0.01 0.04 -0.01 | 0.00 0.02", "Si4 | 0.68 1.31 -1.94 | 0.01 0.03 0.04 | 0.00 0.02", "Si5 | 0.63 3.11 0.73 | 0.04 0.04 -0.01 | 0.00 0.10", "Si6 | 0.95 -2.32 0.80 | -0.02 0.01 -0.01 | 0.00 0.01", "Si7 | -0.84 -1.30 -2.16 | 0.00 -0.01 0.03 | 0.00 0.01", "Si8 | -2.52 -2.19 0.77 | -0.06 -0.09 0.01 | 0.00 0.07", "C1 | -2.50 1.43 0.06 | 0.03 -0.01 0.00 | 0.00 0.02", "C2 | -0.89 0.51 2.73 | 0.01 -0.01 -0.03 | 0.00 0.02", "C3 | 2.19 3.94 0.06 | 0.03 0.07 0.00 | 0.00 0.04", "C4 | -2.36 -3.94 0.05 | -0.04 -0.07 0.00 | 0.00 0.04", "Si9 | 2.21 5.76 0.69 | 0.02 0.03 0.00 | 0.00 0.01", "Si10 | -3.92 -4.86 0.69 | -0.02 -0.03 0.00 | 0.00 0.01"]}, "curves_in_HSE06": {"columns": "x | Q in u½Å | the cell's energy in eV above its own minimum, of B_C–Si_C(+1) | of B_C–Si_C(0). Brackets mark a point that the curve leaves out, as one charge's electrons are changing their state there or before it, and a dash one that wasn't obtained.", "points": ["-1.63 | -3.42 | 2.703 | –", "-1.33 | -2.79 | 1.488 | (2.979)", "-0.98 | -2.06 | 0.671 | (2.128)", "-0.54 | -1.13 | 0.171 | (1.387)", "0.00 | 0.00 | 0.000 | 0.650", "0.25 | 0.52 | 0.031 | 0.382", "0.50 | 1.05 | 0.119 | 0.177", "0.75 | 1.57 | 0.262 | 0.046", "1.00 | 2.09 | 0.461 | 0.000", "1.44 | 3.02 | 0.961 | 0.158", "1.85 | 3.87 | 1.634 | 0.621", "2.25 | 4.71 | 2.553 | 1.423", "2.65 | 5.55 | (3.714) | 2.623"]}, "host_crystal": {"primitive_cell_Å": ["3.0779 0.0000 0.0000", "-1.5390 2.6655 0.0000", "0.0000 0.0000 10.0772"], "supercell_matrix": [[0, 4, 0], [2, -1, -1], [-5, -2, 0]], "nearest_image_Å": 12.3, "means_over_directions_in_r²SCAN": {"optical_permittivity": 6.64, "static_permittivity": 10.0, "mean_longitudinal_optical_phonon_meV": 121}, "masses_of_one_band_and_valley_in_HSE06": {"electron": {"density_of_states": 0.35, "harmonic_mean": 0.34}, "hole": {"density_of_states": 1.6, "harmonic_mean": 0.68}}}, "notes_on_the_results": {"notes_with_values_in_HSE06_unless_they_name_another_method": ["In HSE06 and HISS the level stops moving along the line before it reaches the conduction band. An excited state, which an extended curve may follow, or other motions could still take it there, so this doesn't show that electrons are captured slowly."]}, "run_times": ["HSE06 relaxation and search for lower electronic states in our DFT code, 3 runs (160 atoms): 21 to 25 s each on one H100.", "HSE06 in our DFT code: both charges' relaxations, the points of both curves, and the searches for lower electronic states (160 atoms): 216 s on one H100.", "HSE06 relaxation of the perfect supercell, and band edges in the primitive cell, in our DFT code (160 atoms): 12 s on one H200.", "HSE06 electron–phonon couplings with the band edges in our DFT code (160 atoms): 87 s on one H100.", "DD-r²SCAN in our DFT code: both charges' relaxations, the points of both curves, and the searches for lower electronic states (160 atoms): 207 s on one H100.", "DD-r²SCAN relaxation of the perfect supercell, and band edges in the primitive cell, in our DFT code (160 atoms): 15 s on one H100.", "HISS in our DFT code: both charges' relaxations, the points of both curves, and the searches for lower electronic states (160 atoms): 212 s on one H100.", "HISS relaxation of the perfect supercell, and band edges in the primitive cell, in our DFT code (160 atoms): 33 s on one H200.", "r²SCAN in our DFT code: both charges' relaxations, the points of both curves, and the searches for lower electronic states (160 atoms): 825 s on 32 vCPUs (Intel Xeon 6975P-C).", "r²SCAN relaxation of the perfect supercell, and band edges in the primitive cell, in our DFT code (160 atoms): 17 s on 32 vCPUs (AMD EPYC)."]}